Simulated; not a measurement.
{"formula": "BaSn2Cl6", "space_group": "C2/m", "property": "electric field gradients and quadrupole couplings", "method": {"name": "r²SCAN+rVV10", "program": "dft", "known_error": "In our tests on 74 crystals, 83 quadrupole couplings of various elements lay typically 10% from the measured ones, and within 25% four times in five, though small ones can be far off."}, "notes": ["The gradients are for atoms at rest. Vzz is the tensor's principal value of largest size. A coupling is the size of eQVzz/h, for the isotope's tabulated quadrupole moment Q (Stone, IAEA, INDC(NDS)-0833, 2021). A site's number counts its element's sites in the structure's order.", "Spin–orbit coupling is left out, which can move the gradients at and beside Sn. In our tests it moved some heavy elements' by next to nothing, and Bi's in Bi₂Se₃ by over half.", "The remaining notes are on the crystal's structure and ground state.", "The gap of a halide in r²SCAN+rVV10 is typically 25 to 35% too narrow, by our tests."], "caution": "The crystal's structure or ground state is in some doubt; see the notes after the results.", "values": {"sites": {"Ba": {"Vzz_1e21_V_per_m2": 3.18, "asymmetry": 0.02, "isotope": "137Ba", "quadrupole_coupling_size_MHz": 18.1, "highest_NQR_line_MHz": 9.07}, "Sn": {"Vzz_1e21_V_per_m2": -14.0, "asymmetry": 0.03}, "Cl1": {"Vzz_1e21_V_per_m2": 10.2, "asymmetry": 0.48, "Vzz_axis": "towards a neighbouring Sn", "isotope": "35Cl", "quadrupole_coupling_size_MHz": 20.2, "highest_NQR_line_MHz": 10.5}, "Cl2": {"Vzz_1e21_V_per_m2": 10.9, "asymmetry": 0.38, "Vzz_axis": "along b (towards a neighbouring Sn)", "isotope": "35Cl", "quadrupole_coupling_size_MHz": 21.6, "highest_NQR_line_MHz": 11.1}, "Cl3": {"Vzz_1e21_V_per_m2": 8.31, "asymmetry": 0.17, "Vzz_axis": "towards a neighbouring Sn", "isotope": "35Cl", "quadrupole_coupling_size_MHz": 16.4, "highest_NQR_line_MHz": 8.25}}}, "structure": {"cell": {"a": 11.079, "b": 5.437, "c": 9.778, "beta": 114.28}, "sites": [["Ba", "2a", 0, 0, 0], ["Sn", "4i", 0.2201, 0, 0.6545], ["Cl", "4i", 0.0012, 0, 0.6789], ["Cl", "4i", 0.2889, 0, 0.293], ["Cl", "4i", 0.3329, 0, 0.9476]], "relaxed_in": "r²SCAN+rVV10", "starting_structure": "a calculated one from the Alexandria database"}, "ground_state": {"method": "r²SCAN+rVV10", "program": "dft", "energy_above_hull_meV_per_atom": 49, "magnetic_order": "none"}, "notes_on_the_results": {"notes": ["By Löwdin's projections, Cl1's p orbital along the axis of Vzz holds 1.67 electrons, and the two across it 1.88 each on average; Cl2's p orbital along the axis of Vzz holds 1.68 electrons, and the two across it 1.90 each on average; Cl3's p orbital along the axis of Vzz holds 1.71 electrons, and the two across it 1.87 each on average. These counts move charge from anions to cations, so they compare only between sites with like neighbours, and to about 0.03 electron. In our tests such counts followed large changes of a gradient, but not always those of about 10%.", "The remaining notes are on the crystal's structure and ground state.", "The crystal's relaxation moved far from the starting structure."]}, "run_times": {"this_property": ["r²SCAN+rVV10 single point with electric field gradients (9 atoms, 192 k-points): 7 s on 16 vCPUs (AMD EPYC).", "r²SCAN+rVV10 single point (9 atoms, 192 k-points): 6 s on 16 vCPUs (AMD EPYC).", "Together these used 3.5 vCPU-minutes."]}}